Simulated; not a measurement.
{"formula": "Cu6SnWSe8", "space_group": "F-43m", "property": "point defect", "of": {"defect": "Sn vacancy"}, "method": {"name": "HSE06 supercell at one k-point, with the atoms held where r²SCAN left them after a search in PBEsol, and corrected for its size", "program": "VASP 6.6.1, with our DFT code for the band gap and the permittivities, and pydefect 0.10.1 for the correction"}, "notes": ["Charges from +2 to −4 were calculated, in a supercell of 64 atoms whose images lie 11.3 Å apart. There, at one mean-value k-point, away from Γ, VASP relaxed 40 defect structures with PBEsol, and then, with r²SCAN, the best at each charge that the defect held. A relaxation stops, often at its first step in the second functional, once it is predicted to gain under 4 meV more in the first or 8 meV in the second, and that gain is counted. One that runs out of steps may have up to 50 meV left. The size correction (after Kumagai and Oba) uses a static permittivity of 9.5, from our DFT code's perturbation theory with r²SCAN. That functional gives this crystal a direct gap of only 0.38 eV, so the permittivity is a rough one, from a coarse k-mesh that avoids the points of high symmetry.", "At a charge of −2 or above, the vacancy's holes can bond the anions around it in many ways. So further starting structures brought those anions together, or moved one towards the empty site. The most promising new structures, if any, were also relaxed in r²SCAN, and count where it finds them clearly lower. A still lower one isn't ruled out.", "The remaining notes are on the crystal's structure and ground state.", "r²SCAN puts Cu's and Ag's filled d levels too high, so such a compound's gap is typically 0.6 to 1.1 eV too narrow, and can close."], "caution": "Some of these results are doubtful; see the notes after them.", "values": {"host_band_gap_eV": 1.05, "stable_charges": null, "transition_levels": [{"charges": "+2/+1", "above_valence_band_eV": 0.46, "below_conduction_band_eV": 0.59}, {"charges": "+1/0", "above_valence_band_eV": null, "below_conduction_band_eV": null}]}, "structure": {"cell": {"a": 11.293}, "sites": [["Cu", "24f", 0.2468, 0, 0], ["Sn", "4c", 0.25, 0.25, 0.25], ["W", "4a", 0, 0, 0], ["Se", "16e", 0.3816, 0.3816, 0.3816], ["Se", "16e", 0.8775, 0.8775, 0.8775]], "relaxed_in": "r²SCAN", "starting_structure": "a calculated one from the Open Quantum Materials Database"}, "ground_state": {"method": "r²SCAN", "program": "our DFT code", "energy_above_hull_meV_per_atom": 0, "magnetic_order": "none"}, "notes_on_the_results": {"notes": ["VASP then ran HSE06 on five of the defect's structures and on the perfect cell, with the atoms held. Those are the states that were stable in r²SCAN or might become so, and the hybrid hasn't tested any other charge. The valence-band top is the perfect cell's highest level, moved by r²SCAN's step from its k-point to the true top, and the gap of 1.1 eV is HSE06's by our DFT code. These values leave out spin–orbit coupling, which narrows the ground state's gap by 0.03 eV.", "The study in r²SCAN has these doubts. The closed shell at a charge of 0 came out unstable beside a stable open one, from whose structure it wasn't started. So a lower form or spin of it may have been missed, and its energy and levels aren't settled. That charge may be the lowest in mid-gap, so the energy there isn't settled. With the Fermi level at the conduction-band bottom, Cu on Sn's site and a distant vacancy of Cu together cost 1.5 eV less, so there this vacancy may turn into such a pair. The hybrid ran only on its structures, so a level beside a charge of 0 isn't settled here either.", "As the Fermi level rises through the gap, the defect's charge seems to go from +2 to +1, then 0. (+2/+1) lies 0.46 eV above the valence-band top and 0.59 eV below the conduction-band bottom. (+1/0) isn't settled, and came out 0.91 eV above the valence-band top and 0.14 eV below the conduction-band bottom. No negative state was found to be stable in the gap (though −2 misses by only 0.01 eV).", "Counting from the valence-band top, the study from r²SCAN's energies, in the same gap, has (+2/+1) at 0.54 eV; (+1/−2) at 0.74 eV. Not all of that study's levels are settled.", "At a charge of 0, one Se atom nearby moves 3.0 Å, into the empty site, and then has 3 Se at 2.52 to 2.62 Å. At a charge of +1, with one unpaired electron and 72% of the atoms' spin on four Se, one Se atom nearby moves 2.7 Å, into the empty site, and then has 3 Se at 2.50 to 2.58 Å. At a charge of +2, one Se atom nearby moves 2.5 Å, into the empty site, and then has 3 Se at 2.47 to 2.50 Å.", "At a charge of 0, +1 and +2 it has in effect become Se on Sn's site beside a vacancy of Se. No barrier to that change was calculated, so a plain vacancy may persist, with other levels. Only the nearest neighbours are listed, so longer bonds may be left out.", "The remaining notes are on the crystal's structure and ground state.", "The ground state's band edges weren't searched for again with spin–orbit coupling, so its gap with that may be too wide."], "on_the_method": {"known_error": "This sort of defect wasn't checked systematically, but donors' levels deeper than 0.1 eV were 0.3 eV from measured ones on average, and anion vacancies' 0.5 eV."}}, "run_times": {"this_property": ["Our DFT code, r²SCAN single point (16 atoms, 3×3×3 k-mesh): 7 s on 4 vCPUs (AMD EPYC).", "Our DFT code, HSE06 single point (16 atoms, 4×4×4 k-mesh): 77 s on 16 vCPUs (AMD EPYC).", "Our DFT code, r²SCAN single point with band energies (16 atoms, 4×4×4 k-mesh, bands at 4 k-points): 15 s on 4 vCPUs (AMD EPYC).", "Our DFT code, r²SCAN DFPT permittivity and Born charges with their ground state (16 atoms, 3×3×3 k-mesh): 2.1 min on 16 vCPUs (AMD EPYC).", "Our DFT code, r²SCAN DFPT Γ-point phonons with their ground state (16 atoms, 3×3×3 k-mesh): 19 min on 16 vCPUs (AMD EPYC).", "pydefect, finite-size charge corrections, 45 runs: 2 to 4 s each on 4 vCPUs, summing to 1.7 min.", "Its runs, timed or not, include those on the perfect crystal, and the semilocal search for the defect's structures."]}}